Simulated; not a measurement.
{"formula": "Ca2Ni7GaP3", "space_group": "I-4m2", "property": "barrier to an atom's migration", "of": {"atom": "Ca", "mechanism": "interstitial", "path": "the easiest"}, "method": {"name": "r²SCAN in a supercell, on paths from nudged elastic bands in the learned potential PET-MAD", "program": "The DFT code, with UPET 0.3.1 and ASE 3.30 for the paths", "known_error": ""}, "notes": ["The barrier is the least energy, above the lowest form of one isolated interstitial, at which the hops that were found join into an endless path. The energy to make the interstitial, its binding to other defects, and zero-point motion are left out.", "The supercell has 117 atoms and repeats every 11.6 Å, with the crystal's lattice held. The interstitial is neutral, since the crystal is a metal.", "The potential's own figures, the hops' lengths and the size corrections come from structures that the learned potential PET-MAD relaxed and DFT didn't. The potential was trained on r²SCAN.", "Each energy has its own size correction, for the strain between the defect and its periodic copies, which the potential finds in a cell of 234 atoms.", "The search follows a limited number of forms and hops, and can miss a lower path.", "Fixed settings of the search for hops, unless a run says otherwise: BFGS relaxes the defect's forms to 0.015 eV/Å or for 150 steps, whichever comes first. Each hop is first relaxed halfway along, in up to 5 of the roomiest ways past the atoms in between. Only hops that may bear on a barrier, and a few more, get a band, by one of those ways. Another way gets one only if its middle lies below that band's top, so a lower way can be missed. A band starts with 5 to 9 images between its ends, and has springs of 1 eV/Å² and the improved tangent. FIRE moves it to 0.3 eV/Å or for 25 steps, and then, with its top image climbing and looser limits for the others, to 0.04 eV/Å or for 80 steps. A band that passes a resting place is split there. A top image that hasn't settled is then moved on its own, by BFGS. A hop is given up if its ends relax to other places, if over 0.12 eV/Å is left on its top image, or if an atom jumps over 2.2 Å between images. In a larger cell BFGS relaxes each form and saddle to 0.01 eV/Å or for 110 steps, with a saddle kept from moving along its unstable mode, or along its band if none is found. It counts as lost there if its fastest atom's distance to one of its 4 nearest neighbours changes by over 0.3 Å. Any band still running 120 minutes into the search is stopped, and so is any relaxation at 180 minutes.", "Fixed settings of the denser bands in PET-MAD: up to 12 hops that still have no saddle, and may decide the easiest path or the barrier that was asked for, get such bands from two starts, and keep the lower. Those have 7 to 35 images between their ends, whatever number the run has set, and springs of 5 eV/Å². FIRE moves them whole for up to 250 steps, and only then do their top images climb, by BFGS. They are given up 220 minutes into the search, and in this potential the search's other two limits on time are 180 minutes longer than usual.", "Fixed settings of DFT's correction of a hop: it takes up to 10 quasi-Newton steps, which start from the potential's force constants and move no atom over 0.2 Å. They end once the next is predicted to change the energy by under 0.02 eV, or 0.06 after the last that is allowed, and that change is added. A saddle whose first forces reach 0.15 eV/Å (rms) is also tested by a step off it, if any step is left."], "caution": "Some of these results are doubtful; see the notes after them.", "structure": {"cell": {"a": 3.883, "c": 23.681}, "sites": [["Ca", "4e", 0, 0, 0.3397], ["Ni", "2a", 0, 0, 0], ["Ni", "4e", 0, 0, 0.2083], ["Ni", "4f", 0, 0.5, 0.0637], ["Ni", "4f", 0, 0.5, 0.5644], ["Ga", "2b", 0, 0, 0.5], ["P", "2c", 0, 0.5, 0.25], ["P", "4e", 0, 0, 0.1138]], "relaxed_in": "r²SCAN", "starting_structure": "a guess, made by putting other elements into a structure that a learned potential had relaxed, and scaling its cell"}, "values": {"barrier_eV": 0.66, "path_crosses_the_crystal": "along a, or along a like direction in a separate row", "hops_calculated_in_DFT": [{"between": "two like interstitial sites", "atoms_move_by_Å": [2.5, 2.5], "saddle_above_the_lowest_form_eV": 0.66}], "neighbours_of_the_atom_that_moves_farthest": {"at_the_limiting_saddle": "4 Ni at 2.63 to 3.07 Å and 3 P at 2.64 to 2.83 Å", "nearest_other_atom_there": "Ca at 2.77 Å", "nearest_Ni_when_it_is_on_its_lattice_site": "9 at 2.97 to 3.11 Å"}, "size_correction_in_the_barrier_eV": -0.01, "by_the_learned_potential_alone": {"barrier_eV": 0.74, "energies_along_the_limiting_hop_without_size_correction_eV": [0.11, 0.13, 0.16, 0.07, 0.01, 0.31, 0.56, 0.75, 0.71, 0.75, 0.45, 0.09, 0.11], "limiting_hop_bows_by_Å": 0.7}}, "ground_state": {"method": "r²SCAN", "program": "dft", "energy_above_hull_meV_per_atom": 4, "magnetic_order": "none"}, "notes_on_the_results": {"notes": ["As the potential relaxes it, without DFT, the interstitial is at (0.50, 0.09, 0.28), with 4 Ni at 2.60 to 2.81 Å, 4 P at 2.68 to 3.01 Å and 2 Ca at 2.80 Å (1 atom of Ni has moved 1.4 Å).", "As the potential relaxes it, the interstitial has equivalent places 0.7 Å apart, which the search counts as one. No saddle was sought for the step between them, so if the path needs that step, the barrier may be higher.", "In the potential, and before any correction for the cell's size, the limiting hop has a resting place on the way, 0.75 eV below the saddle.", "On the potential's interstitial and saddle, r²SCAN found forces of 0.07 eV/Å (rms). Relaxing them in r²SCAN moved atoms by up to 0.05 Å. That took 1 step for the interstitial and 1 step for the saddle.", "Of 7 candidate hops, the potential has a finished band for 5. With no correction for the cell's size, it has the limiting hop's top at 0.75 eV. The lowest hops that this calculation left to the potential are one in which 2 atoms move together, by 3.15 and 2.50 Å, with its top at 1.30 eV; one of 3.74 Å, at 1.45 eV by a path that bows 2.8 Å; one in which 2 atoms move, but not in step, by 4.31 and 2.50 Å, at 2.71 eV by a path that bows 2.3 Å. Those with no finished band include one of 1.29 Å along ⟨221⟩, whose roughly relaxed middle lies at 0.13 eV.", "No barrier is given for all three directions, since the search in the learned potential found no path in all three directions among the hops of up to 6.3 Å that it screened. Longer hops, and paths by way of any but the lowest few resting places, weren't tried.", "In the supercell the potential has 0.75 eV for the saddle that limits its own easiest path, and on the same structures, with no atom moved, a second potential, PET-OMat, has 0.69 eV."]}, "run_times": {"this_property": ["The learned potential PET-MAD, relaxations and nudged elastic bands for an interstitial's hops, then single points of the smaller cell in PET-OMat (118 atoms, at least 5 paths, minima and saddles relaxed again with 235 atoms): 4.2 h on 16 vCPUs (AMD EPYC).", "The learned potential PET-MAD, finite-difference Hessian to precondition DFT's steps, 2 runs (118 atoms): 3.9 min each on 4 vCPUs (AMD EPYC).", "r²SCAN single point, 4 runs (118 atoms, 32 k-points): 4.0 to 9.5 min each on 16 vCPUs (Intel Xeon), summing to 28 min.", "Together these used 75 vCPU-hours."]}}